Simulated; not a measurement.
{"formula": "NH4F", "space_group": "P6_3mc", "property": "Bader charges", "method": {"name": "r²SCAN+rVV10, with Bader's analysis of the density", "program": "our DFT code", "known_error": "In our tests on over 100 crystals, our DFT code's and VASP's mean charges of an element differed by 0.01 e in the median, and by about 0.3 e at most, in perchlorates, where our DFT code's match a calculation with all the electrons."}, "notes": ["A Bader charge is not an oxidation state: in a salt it's usually smaller, and in an alloy it also counts how the atoms share the space.", "Our own script averages the atoms' charges, and gives any maximum of the density on a bond between two like atoms of a non-metal or metalloid to those atoms.", "The remaining notes are on the crystal's structure and ground state.", "A real form can lie above another if it is made at high pressure or temperature. DFT can also misrank two forms, as r²SCAN puts rutile above anatase, and hcp Co above bcc.", "In a crystal of molecules, the gap in r²SCAN+rVV10 was typically 35 to 45% narrower than by G₀W₀ in our tests."], "caution": "The crystal's structure or ground state is in some doubt; see the notes after the results.", "structure": {"cell": {"a": 4.42, "c": 7.123}, "sites": [["N", "2b", "1/3", "2/3", 0], ["H", "2b", "1/3", "2/3", 0.1462], ["H", "6c", 0.4617, 0.5383, 0.9517], ["F", "2b", "1/3", "2/3", 0.3781]], "relaxed_in": "r²SCAN+rVV10", "starting_structure": "a measured one, of the deuterated compound, from the Crystallography Open Database"}, "values": {"mean_charges_e": {"N": -1.28, "H": 0.52, "F": -0.82}, "mean_basin_volumes_Å3": {"N": 17.6, "H": 2.4, "F": 18.2}}, "ground_state": {"method": "r²SCAN+rVV10", "program": "our DFT code", "energy_above_hull_meV_per_atom": 11, "magnetic_order": "none"}, "notes_on_the_results": {"notes": ["The basins leave out 25% of the cell, where the density is under 0.001 electrons per bohr³.", "The remaining notes are on the crystal's structure and ground state.", "The crystal lies 11 meV per atom above another structure of this formula, one from our own calculations in space group P-43m."]}, "run_times": {"this_property": ["Our DFT code, r²SCAN+rVV10 single point with Bader charges (12 atoms, 486 k-points): 11 s on 4 vCPUs (Intel Xeon)."]}}